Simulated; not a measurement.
{"formula": "CaRh2Sn2", "space_group": "I4/mmm", "property": "optical response and colour of a metal", "method": {"name": "r²SCAN", "program": "dft", "known_error": "In our tests on 21 metals, its reflectance near 633 nm missed the measured one by 4 percentage points in the median, but by 19 to 28 in copper, TiN and AuAl₂, and in an earlier test by 38 in VN."}, "notes": ["The spectrum is that of independent particles, without local fields or spin–orbit coupling. The free electrons' damping isn't calculated, but taken as 0.1 eV. The transitions between bands are smeared by 0.1 eV, and their lifetimes, which would smooth peaks and dips, are left out.", "A reflectance is a flat surface's at normal incidence, and the colour is that of its mirror reflection in daylight. They and ε are means over polarisations. The film is free-standing and has that mean ε, and the sunlight is AM1.5G. The sphere is far smaller than the wavelength, and a value for a range is a mean over photon energy. The dip is the lowest clear local minimum from 390 to 750 nm, and its place is only rough.", "The lowest plasmon is taken as the first energy at which ε₁ rises through zero with an ε₂ under 2, or under 5 if that zero is sharp. The strongest peak of energy loss can lie far higher. Over 8 eV ε₁ often grazes zero, so the plasmon can be many eV wide, and another zero could have counted. Its energy hasn't been tested against measurement."], "caution": "The crystal's structure or ground state is in some doubt; see the notes after the results.", "values": {"unscreened_plasma_energy_of_free_electrons_eV": 4.09, "least_unscreened_plasma_energy_over_polarisations_eV": 3.6, "polarisation_of_plasmon_and_onset": "along c", "lowest_plasmon_eV": 12.16, "interband_onset_eV": null, "reflectance_percent": {"450 nm": 43, "550 nm": 47, "633 nm": 48, "650 nm": 50}, "permittivity_at_633_nm": {"ε1": -0.68, "ε2": 14}, "dip_in_reflectance": {"wavelength_nm": 500, "reflectance_percent": 42}, "interband_ε2": {"0.5 eV": 37, "0.75 eV": 25, "1 eV": 22, "1.25 eV": 23, "1.5 eV": 22, "2 eV": 14, "3 eV": 12, "5 eV": 5.8}, "plasmonic_quality_−ε1/ε2_at_633_nm": 0.05, "colour_CIELAB": {"L*": 74, "a*": 3, "b*": 3, "C*": 4}, "sunlight_absorbed_by_an_opaque_piece_percent": 46, "daylight_through_a_10_nm_film_percent": 34, "width_of_hyperbolic_range_eV": 0.0, "absorption_of_a_small_sphere_in_water_um2_per_um3": {"400 to 700 nm": 19, "700 to 1350 nm": 6.6}, "mean_interband_ε2_from_800_to_2500_nm": 25}, "structure": {"cell": {"a": 4.369, "c": 11.359}, "sites": [["Ca", "2a", 0, 0, 0], ["Rh", "4d", 0, 0.5, 0.25], ["Sn", "4e", 0, 0, 0.3717]], "relaxed_in": "r²SCAN", "starting_structure": "a calculated one from the Open Quantum Materials Database"}, "ground_state": {"method": "r²SCAN", "program": "dft", "energy_above_hull_meV_per_atom": 21, "magnetic_order": "none"}, "notes_on_the_results": {"notes": ["The free electrons' plasma energy is 4.09 eV (3.6 across c and 4.9 along c). The plasmon is given for light polarised along c, where the crystal conducts best. That polarisation's ε₁ first rises through zero at 2.19 eV, but with an ε₂ of 8.1 that is too damped to count as a plasmon. The lowest zero that is sharp, or has little loss, is the plasmon at 12.16 eV.", "Up to 8 eV, the mean ε₂ of the transitions between bands has a local peak of 37 at 0.5 eV. For light polarised along c, the ε₂ of the transitions between bands is already over 1 at 0.3 eV, the lowest energy that is looked at, so no onset is given. A clear window, in which it stays under 1 just above the plasmon, is looked for only where the plasmon lies under 5 eV.", "At 633 nm, depending on the polarisation, it reflects 50% across c and 44% along c, a contrast of 6 points.", "Between 0.5 and 5 eV, a small sphere of it in water absorbs with its most prominent peak at 3.92 eV, where its cross-section for each volume is 61 μm² per μm³ and ε is −1.4 + 4.9i for the polarisation that absorbs most. The sphere's plasmon needs ε₁ near −3.5 and a small ε₂.", "From 4.14 eV to 7.49 eV, ε₁ is negative for one polarisation and positive for another, and that is the widest of several such stretches. But to count as hyperbolic it has to be larger in size than ε₂ in both, and no such range is 0.05 eV wide. Within that stretch it comes nearest at 5.72 eV, where ε is 1.0 + 4.7i across c and −1.4 + 6.0i along c.", "The remaining notes are on the crystal's structure and ground state.", "The crystal lies 21 meV per atom above another structure of this formula, one from Alexandria in space group P4/nmm."]}, "run_times": {"this_property": ["r²SCAN single point with independent-particle optics (5 atoms, 576 k-points, 84 bands, k·p interpolation between the k-points): 54 s on 4 vCPUs (AMD EPYC)."]}}